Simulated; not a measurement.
{"step": "Si• + NH₃ → Si–NH₂ + H", "site": "a dangling bond on Si, backed by three O", "place": "4.6 Å into the amorphous SiO₂ from interface 1, the Si face, (0001), of 4H-SiC under SiO₂", "stack": "SiO₂ on the polar faces of 4H-SiC", "series": ["a molecule that passivates one dangling bond and frees an H atom (at H189, a dangling bond on Si, backed by three O) in a stack of SiO₂ on the polar faces of 4H-SiC, by the molecule", "the step X• + NH₃ → X–NH₂ + H (X is the site's own atom), at the dangling bonds in a stack of SiO₂ on the polar faces of 4H-SiC"], "model": "The clean cell has 282 atoms and is 11.1 × 11.1 Å in the plane. It repeats 15 Å of 4H-SiC and 11 Å of amorphous SiO₂, with no vacuum. In the plane the 4H-SiC has r²SCAN's lattice constant (a = 3.078 Å). The film is one small, fully bonded network of about 2.2 g/cm³, which stands in for the glass. Interface 1 has 11 Si–O bonds to the film, with one C adatom on three Si. Interface 2 has eight C–Si and three C–O bonds to the film. The cell is one of 48 networks that were annealed by switching bonds under a model of springs, with eight H atoms on chosen sorts of site. The learned potential PET-MAD relaxed the lowest, and r²SCAN chose among eight for a low energy, a clean gap, a small field in the channel and a usual density. The cell was aged until 47 anneals and pushes with PET-MAD proposed nothing that r²SCAN put 0.01 eV lower. r²SCAN then relaxed its atoms and its period. A real interface has many local structures, and this is only one.", "method": "Plane-wave PAW DFT in our DFT code, with waves that fade out about a cutoff of 510 eV and end at 561, the one k-point (¼, ¼, ¼) and 0.01 eV of Gaussian smearing. A model of springs sketched routes for this step, with its possible partners and the sides from which they meet. PET-MAD and another learned potential followed those, and proposed 5 routes. The meta-GGA r²SCAN took a single point at each one's top, and relaxed the ends of each, with all atoms free in a fixed lattice. It ran a climbing-image nudged elastic band of five inner images on 3 of them, and the one with about the lowest top is given, with a preference for the named bonds and for low ends. The screened hybrid HSE06 then relaxed that route's ends and band again. The values in the double range-separated hybrid HISS and the long-range corrected hybrid LC-ωPBE are single points on HSE06's structures. The values in r²SCAN+rVV10 and the GGA RPBE are single points on r²SCAN's structures. The periodic images of each stage's fitted dipole are removed by this study's own model of layered dielectrics. Every functional's start, top and end were solved with a search for lower electronic states. This is one step at one site of one model, and another mechanism can be lower. The energies have no vibrations, tunnelling or temperature.", "known_errors": "Against 10 measured activation energies of H₂'s reaction with dangling bonds and of the H's loss, with zero-point terms, HSE06 was 0.35 eV off on average (16% of their size). That missed our marks, but beat predicting no change between like cases. The others' mean misses were: HISS 0.36 eV (17%), r²SCAN 0.39 eV (18%). At the Si and Ge of a channel, its barriers counted from H₂ in the gas were on average 0.33 eV too low (21%), and its energies to free an H atom 0.48 eV too high (18%). Some of the measured barriers count from H₂ dissolved in the oxide, which could move that first error by 0.1 eV (6%) either way. Those are all in Si, SiGe, SiC or SiO₂, and no other material's, passivant's or step's energy was checked. In 162 cases drawn at random, a wider search from another seed found a top over 0.1 eV lower in r²SCAN for 11, by up to 1.05 eV (65% of its barrier). In 124 cases, VASP's r²SCAN barrier on the same structures differed by 0.01 eV on average (0.9%). A site alone was relaxed once from the clean stack's structure, with no search for lower forms. ", "notes": ["In HSE06 and r²SCAN the step between the relaxed ends differs from its name, as Si188–N283 is bonded at both ends.", "In HSE06, HISS, LC-ωPBE, r²SCAN, r²SCAN+rVV10 and RPBE the start has an electron in the stack's own bands, or on atoms further from the site. Its energy then may depend on this thin cell, so no barrier or reaction energy uses it."], "conventions": "The reaction energy is the end's less the start's. Each is this route's own local minimum, with the reactants or the products side by side, and their lowest form can lie well under it. Atoms keep their numbers in the clean stack, but for added ones and the site's own H, which follow those, and z runs across the layers. Each near atom is given in one periodic image, so a bond may cross the cell's edge. An IAO charge is an atom's charge in our DFT code's intrinsic atomic orbitals.", "bonds_in_HSE06": {"broken": ["N283–H286"]}, "reverse_barrier_eV": {"HSE06": 0.56, "HISS": 0.76, "LC-ωPBE": 0.8, "r²SCAN": 0.43, "r²SCAN+rVV10": 0.41, "RPBE": 0.32}, "eV over the neutral dangling bond alone and NH₃ in the gas": {"top": {"HSE06": 0.63, "HISS": 0.67, "LC-ωPBE": 0.8, "r²SCAN": 0.3, "r²SCAN+rVV10": 0.04, "RPBE": 0.94}, "end": {"HSE06": 0.07, "HISS": -0.09, "LC-ωPBE": 0.0, "r²SCAN": -0.12, "r²SCAN+rVV10": -0.37, "RPBE": 0.63}}, "paths": {"HSE06": {"distance_along_it_angstrom": [0.0, 0.72, 1.4, 1.99, 2.93, 3.62, 3.76], "uncorrected_energy_eV": [0.0, 1.31, 0.87, 0.83, 0.77, 0.75, 0.75], "lengths_angstrom": {"Si188–N283": [1.83, 1.74, 1.67, 1.67, 1.67, 1.67, 1.67], "N283–H286": [1.02, 1.41, 2.24, 2.64, 2.87, 3.09, 3.14]}}, "r²SCAN": {"distance_along_it_angstrom": [0.0, 1.17, 1.97, 3.4, 4.01, 5.16, 6.38], "uncorrected_energy_eV": [0.0, 0.14, 0.17, 0.04, 1.14, 0.77, 0.72], "lengths_angstrom": {"Si188–N283": [1.83, 1.84, 1.84, 1.83, 1.74, 1.67, 1.68], "N283–H286": [1.02, 1.02, 1.02, 1.02, 1.44, 2.52, 3.03]}}}, "hydrogen's_vibrations_in_r²SCAN": {"moving_atoms_with_all_others_held": ["H286"], "harmonic_modes_per_cm": {"start": [1091, 1158, 3356], "top": ["1397i", 539, 607], "end": [50, 170, 372]}, "zero_point_energy_to_add_eV": {"barrier": {"H": -0.276, "D": -0.196}, "reverse_barrier": {"H": 0.034, "D": 0.024}, "reaction_energy": {"H": -0.311, "D": -0.22}}}, "rates": {"about": "Estimates as (kT/h) exp(−barrier/kT), with any zero-point term above, and with no entropy or tunnelling. They are for atoms that already lie as at that end, so the supply of a reactant isn't in them. A barrier under 0.15 eV has none, nor has a path with no top between its ends, or an end that is held or that lies over a dip. The isotope ratio is from the harmonic partition functions of the modes above. An error of 0.1 eV is a factor of 18 at 125 °C, and of 6 at 400 °C.", "reverse at 125 °C": {"log10_per_second": {"HSE06": 5.4, "HISS": 2.9, "LC-ωPBE": 2.4, "r²SCAN": 7.0, "r²SCAN+rVV10": 7.3, "RPBE": 8.4}, "spread_in_decades": 6.0, "rate_over_that_with_D_for_every_moving_H": 1.2}, "reverse at 400 °C": {"log10_per_second": {"HSE06": 8.7, "HISS": 7.2, "LC-ωPBE": 6.9, "r²SCAN": 9.7, "r²SCAN+rVV10": 9.8, "RPBE": 10.5}, "spread_in_decades": 3.6, "rate_over_that_with_D_for_every_moving_H": 1.4}}, "electrons_in_HSE06": {"gap of 4H-SiC, eV": 3.13, "start": {"iao_charges": {"N283": -0.75, "H284": 0.35, "H285": 0.35, "H286": 0.38, "Si188": 1.79}, "hirshfeld_spins": {"Si19": 0.02, "Si24": 0.02, "Si46": 0.02, "Si47": 0.02}}, "top": {"iao_charges": {"N283": -0.84, "H284": 0.32, "H285": 0.33, "H286": -0.04, "Si188": 1.76}, "hirshfeld_spins": {"H286": 0.4, "N283": 0.16}, "localised orbitals over the valence edge of 4H-SiC": [{"eV": 3.58, "spin": "up", "filling": 0.98, "largest_shares": {"H286": 0.46, "N283": 0.15}}]}, "end": {"iao_charges": {"N283": -0.99, "H284": 0.32, "H285": 0.31, "H286": 0.0, "Si188": 1.75}, "hirshfeld_spins": {"H286": 0.84}, "localised orbitals over the valence edge of 4H-SiC": [{"eV": -0.88, "spin": "down", "filling": 1.0, "largest_shares": {"N283": 0.57}}, {"eV": -0.86, "spin": "up", "filling": 1.0, "largest_shares": {"N283": 0.6}}]}}, "ends_in_HSE06": {"start": [{"atom": "N283", "bonds_angstrom": {"H286": 1.019, "H284": 1.029, "H285": 1.035, "Si188": 1.825}, "bond_angles_degrees": [106.8, 108.4, 108.8, 109.4, 110.7, 112.6]}, {"atom": "H284", "bonds_angstrom": {"N283": 1.029}}, {"atom": "H285", "bonds_angstrom": {"N283": 1.035}}, {"atom": "H286", "bonds_angstrom": {"N283": 1.019}}, {"atom": "Si188", "bonds_angstrom": {"O274": 1.579, "O276": 1.597, "O224": 1.618, "N283": 1.825}, "bond_angles_degrees": [101.8, 106.9, 109.7, 111.4, 112.3, 113.9]}], "end": [{"atom": "N283", "bonds_angstrom": {"H284": 1.005, "H285": 1.006, "Si188": 1.674}, "bond_angles_degrees": [112.4, 119.4, 119.7]}, {"atom": "H284", "bonds_angstrom": {"N283": 1.005}}, {"atom": "H285", "bonds_angstrom": {"N283": 1.006}}, {"atom": "H286", "bonds_angstrom": {}}, {"atom": "Si188", "bonds_angstrom": {"O274": 1.611, "O276": 1.618, "O224": 1.667, "N283": 1.674}, "bond_angles_degrees": [105.6, 106.2, 106.3, 109.8, 112.0, 116.4]}]}, "near_atoms_in_HSE06_angstrom": {"start": {"H286": [0.05, -0.1, -0.54], "N283": [-0.38, -0.64, -1.29], "H285": [-1.21, -1.13, -0.91], "H284": [-0.69, 0.04, -2.0], "Si188": [0.85, -1.79, -1.99], "O276": [2.12, -1.51, -1.07], "O245": [1.64, 1.35, -2.17], "O254": [-0.26, 2.79, -1.2], "O249": [-0.04, -0.72, 3.1], "O259": [-2.68, -2.05, -0.36], "Si218": [0.45, 2.37, -2.57], "O274": [0.31, -3.25, -1.73], "O235": [-0.62, 1.42, -3.35], "O262": [1.56, 1.53, 3.08], "Si212": [-3.46, -1.48, 0.99], "O224": [1.14, -1.46, -3.55], "O231": [-4.06, -0.04, 0.55], "Si203": [3.62, -1.65, -1.71], "O268": [3.91, 1.88, -0.94], "O248": [-1.23, -2.11, -3.74], "Si193": [-3.26, -3.03, -1.57], "Si220": [-2.06, 1.52, -4.11], "O264": [-2.69, 0.02, -4.08], "Si199": [-0.59, -4.54, -2.07], "Si205": [0.04, -1.82, -4.71], "O280": [-2.14, -4.13, -1.92], "O281": [-3.62, -2.15, -2.89], "Si211": [-2.73, -1.6, -4.12], "O244": [3.58, -2.94, -2.68]}, "top, those over 0.1 Å from the start": {"H286": [0.0, 0.0, 0.0], "N283": [-0.37, -0.65, -1.19], "H284": [-0.66, 0.13, -1.77], "Si188": [0.79, -1.71, -1.93], "O248": [-1.25, -2.2, -3.83]}, "end, those over 0.1 Å from the start": {"H286": [1.82, 0.51, 0.69], "H285": [-1.22, -1.02, -0.86], "H284": [-0.07, 0.18, -0.76], "Si188": [0.76, -1.69, -1.9], "O235": [-0.56, 1.52, -3.48], "O248": [-1.26, -2.21, -3.83], "O244": [3.66, -2.96, -2.74]}}, "other_routes_in_r²SCAN": ["Its top lies 0.10 eV over the given one's, and in it Si188–N283 doesn't change as named.", "Its top lies 0.10 eV over the given one's, and in it Si188–N283 doesn't change as named."], "run_times": ["r²SCAN relaxation in our DFT code (282 atoms): 48 s on 16 vCPUs (AMD EPYC).", "r²SCAN single point with a search for lower states in our DFT code, 2 runs (281 to 282 atoms): 100 to 136 s each on 16 vCPUs (AMD EPYC).", "sketches of the reaction's routes from a model of springs: 3 s on 2 vCPUs (AMD EPYC).", "searches for saddles and their ends with a learned potential, and not DFT (285 atoms): 256 s on one shared H100.", "r²SCAN single point in our DFT code, 5 runs (285 atoms): 72 to 179 s each on 16 vCPUs (AMD EPYC, Intel Xeon, Intel Xeon 6975P-C).", "r²SCAN relaxation of a reaction's end in our DFT code, 11 runs (281 to 285 atoms): 83 to 918 s each on 16 vCPUs (AMD EPYC, Intel Xeon, Intel Xeon 6975P-C).", "search of the reaction's routes with the learned potential PET-MAD (285 atoms): 1,045 s on 16 vCPUs (AMD EPYC).", "r²SCAN elastic band in our DFT code, 3 runs (285 atoms): 3,825 to 5,333 s each on 16 vCPUs (AMD EPYC, Intel Xeon).", "r²SCAN single point with a search for lower states in our DFT code, 3 runs (285 atoms): 13 to 21 s each on one H100.", "HSE06 relaxation in our DFT code (282 atoms): 221 s on 16 vCPUs (AMD EPYC).", "HSE06 single point with a search for lower states in our DFT code, 2 runs (281 to 282 atoms): 29 to 37 s each on one H200.", "HSE06 relaxation of a reaction's end in our DFT code, 2 runs (285 atoms): 20 to 27 s each on one H100.", "HSE06 elastic band in our DFT code (285 atoms): 445 s on one H100.", "HSE06 single point with a search for lower states in our DFT code, 3 runs (285 atoms): 36 to 92 s each on one H100.", "HSE06 relaxation of a reaction's end in our DFT code (281 atoms): 16 s on one H200.", "HISS single point with a search for lower states in our DFT code, 3 runs (285 atoms): 45 to 82 s each on one H100.", "HISS single point with a search for lower states in our DFT code, 2 runs (281 to 282 atoms): 45 to 53 s each on one H200.", "RPBE single point with a search for lower states in our DFT code, 3 runs (285 atoms): 12 to 21 s each on one H100.", "RPBE single point with a search for lower states in our DFT code, 2 runs (281 to 282 atoms): 92 to 96 s each on 16 vCPUs (AMD EPYC).", "r²SCAN+rVV10 single point with a search for lower states in our DFT code, 3 runs (285 atoms): 13 to 21 s each on one H100.", "r²SCAN+rVV10 single point with a search for lower states in our DFT code, 2 runs (281 to 282 atoms): 80 to 122 s each on 16 vCPUs (AMD EPYC).", "LC-ωPBE single point with a search for lower states in our DFT code, 3 runs (285 atoms): 61 to 108 s each on one H100.", "LC-ωPBE single point with a search for lower states in our DFT code, 2 runs (281 to 282 atoms): 68 s each on one H200.", "r²SCAN displacements of hydrogen in our DFT code, 3 runs (285 atoms): 439 to 1,137 s each on 16 vCPUs (AMD EPYC 9755, Intel Xeon)."]}